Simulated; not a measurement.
{"formula": "Cs3SbO4", "space_group": "Pnma", "property": "band gap under pressure", "method": {"name": "r²SCAN+rVV10, from cells of slightly less and more volume with the shape and atoms relaxed, at 0 K", "program": "dft", "known_error": "In our tests of r²SCAN on nine mostly stiff crystals without moments, the gap's dE/d ln V was on average 1.0 eV from the measured one and its dE/dP 7 meV per GPa, though a soft crystal's error per GPa can be many times that."}, "notes": ["The slopes leave out spin–orbit coupling, which can change them.", "The remaining notes are on the crystal's structure and ground state.", "The gap in r²SCAN+rVV10 is typically 20 to 30% too narrow, by our tests."], "values": {"gap_slope_with_pressure_meV_per_GPa": 78.9, "gap_slope_with_log_volume_eV": -2.48, "least_direct_gap_slope_with_log_volume_eV": -2.48, "hydrostatic_bulk_modulus_GPa": 31.4}, "structure": {"cell": {"a": 12.77, "b": 9.143, "c": 6.795}, "sites": [["Cs", "4c", 0.0759, 0.25, 0.1497], ["Cs", "8d", 0.1468, 0.0057, 0.7], ["Sb", "4c", 0.3883, 0.25, 0.7735], ["O", "4c", 0.0054, 0.25, 0.5562], ["O", "4c", 0.2663, 0.25, 0.9309], ["O", "8d", 0.1102, 0.5798, 0.1173]], "relaxed_in": "r²SCAN+rVV10", "starting_structure": "a calculated one from the Materials Project"}, "ground_state": {"method": "r²SCAN+rVV10", "program": "dft", "energy_above_hull_meV_per_atom": 0, "band_gap_eV": 3.55, "band_gap_with_spin_orbit_eV": 3.55, "magnetic_order": "none"}, "notes_on_the_results": {"notes": ["With 2% less and more volume (steps of 0.02 in ln V), and the shape and atoms relaxed, the pressure changes by +0.66 and −0.60 GPa, which is a bulk modulus of 31.4 GPa. Each 1% of volume changes a by 0.35%, b by 0.34% and c by 0.31%.", "The r²SCAN+rVV10 gap changes by +49 meV when squeezed and by −50 meV when stretched, so dE/d ln V is −2.48 eV and dE/dP is 78.9 meV per GPa.", "The gap stays direct, so the least direct gap has nearly the same slope."]}, "run_times": {"this_property": ["r²SCAN+rVV10 relaxation in a fixed cell, 6 runs (32 atoms, 48 k-points): from 22 s (1 step) to 71 s (4 steps) on 16 vCPUs (Intel Xeon), summing to 5.1 min.", "r²SCAN+rVV10 single point with band energies, 3 runs (32 atoms, 12 k-points, bands at 33 k-points): 12 to 26 s each on 16 vCPUs, summing to 50 s.", "Together these used 95 vCPU-minutes."]}}